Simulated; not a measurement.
{"property": "core-level binding energies and their shifts (XPS)", "surface": "bare monoclinic HfO₂(-111)", "species": "GaMe3 (trimethylgallium), adsorbed whole. Its Ga is bonded to 1 O of the surface; 1 of its C is bonded to 1 Hf of the surface.", "structure_from": "r²SCAN+rVV10 in our DFT code relaxed it, after a search with a learned potential. It's the lowest structure found in which the adsorbate stays whole, and its reactions, which may lead lower, weren't searched for. In that functional it lies at -1.60 eV from the clean slab and the free adsorbate.", "series": ["Core levels after adsorption of compounds of Ga on bare monoclinic HfO₂(-111), changing the ligands", "Core levels after adsorption of the compounds MMe3 on bare monoclinic HfO₂(-111), changing the central atom M", "Core levels after adsorption of GaMe3 on bare oxides, changing the oxide", "Core levels after adsorption of GaMe3 on bare HfO₂, changing its form and face", "Core levels after adsorption of GaMe3 on monoclinic HfO₂(-111), changing how the surface is ended"], "slab": "The slab was cut from the bulk crystal, with 3 trilayers, of which the lowest is held. Its back is bare and relaxed. Here its cell has 72 O, 36 Hf, Ga, 3 C and 9 H in all, on 1.31 nm², which makes 0.76 of the added species per nm².", "definition": "A binding energy is the energy that takes one electron out of that atom's core shell, with the other electrons relaxed and the nuclei held, as in the main line of an X-ray photoelectron spectrum (XPS). It counts from the clean face's vacuum level, with the substrate's own lines held where they are on the clean face, as spectra are aligned in practice. A measured spectrum counts from the sample's Fermi level, and so lies several eV lower, so it's the distances between the lines here, the substrate's included, that compare with one. A shift is this line less the other, so that a positive one is a higher binding energy. Its initial-state part is the change in the depth of the shell's Kohn–Sham level without a hole, and its final-state part is the rest, which is negative where the hole is better screened. Satellites, multiplets and vibrations are left out.", "method": "Plane-wave PAW DFT in VASP 6.6.1, in r²SCAN, HSE06 and PBEsol, all on that one structure, with a cutoff of 450 eV, real-space projectors, Gaussian smearing of 0.05 eV, the Γ point, and the Coulomb kernel cut off across the vacuum. The PAW files are O, Hf_sv_GW, Ga_d, C and H. Each energy is the difference of two self-consistent total energies, with and without the hole (ΔSCF). The hole is spherical and has no spin, and the rest of the core is frozen. The runs have no spin. The electron leaves the slab. Our own classical correction turns the thin slab, with a hole in every cell, into a thick solid with one hole. It treats the hole as a charge in a layered dielectric (after Komsa and Pasquarello, Phys. Rev. Lett. 110, 095505, 2013), whose permittivity is the slab's own answer to a field in r²SCAN. With a hole the bands' fillings are held, with few or no empty bands, so VASP's warnings of too few bands and of their order are expected. The energy is minimised until a step gains under 3 meV, or for at most 16 steps (twice, if those still gain over 30), in PBEsol from the ground state's orbitals, and then in each other functional from the last one's. That aims at the state which grows out of the ground state, though where the hole pulls an empty level down, electrons can drift into it. Charges are Bader's, from critic2, and count the hole's own. They're only a rough guide to a shift, since a hole makes its atom's basin swell, and the border between two atoms of one element moves easily. So a species' gain of Bader electrons overstates what the hole draws from the slab, most of all where its atom is bonded to the surface. A bond here is a distance within about 0.4 Å of the sum of two covalent radii.", "scale": "The calculation gives only differences, so each functional is made to match one measured line of each element, which no shift depends on: Ga 2p3/2 at 1116.4 eV from the Fermi level in gallium (as given by the X-Ray Data Booklet), with HSE06 made to match r²SCAN on GaMe3 gas instead; C 1s at 290.84 eV in CH4 gas (as given by Wang and Chong, 2025); Hf 4f7/2 at 14.2 eV from the Fermi level in hafnium (as given by the X-Ray Data Booklet), with HSE06 made to match r²SCAN on HfCl4 gas instead; O 1s at 539.9 eV in H2O gas (as given by Ozaki et al., 2016). ", "known_errors": "Our lab check was on OH, water and small molecules on oxides, half of them on TiO₂. r²SCAN missed 14 measured shifts between two lines of one element in one sample by 0.30 eV on average, or 11% of their mean size (HSE06 by 0.31 eV and PBEsol by 0.29 eV), and by 1.1 at most, and had the right sign in 14 of the 14 of 0.2 eV or more. It missed 4 distances between lines of unlike elements by 0.34 eV on average, or 0.16% (HSE06 by 0.26 eV and PBEsol by 0.53 eV), and by 0.5 at most. That met our own marks. It had no case like this one, with such a species on this sort of substrate, so these values' errors may be larger. A transition metal's own line in a compound is less sure: r²SCAN missed 6 measured shifts of Ti, Cr, Fe and Co between gases by 0.45 eV on average, or 18% (HSE06 by 0.30 eV). The scale of Ga and Hf is set in a metallic crystal, and carries over to other materials less well. On such scales r²SCAN's binding energies of gases were off from measurements by -0.1 to +0.1 eV for Sn, -1.2 to -0.3 eV for Ti, -1.1 to -0.3 eV for Cr, +0.3 to +0.4 eV for Fe and +0.2 to +0.9 eV for Co (at most 0.3%), and no other element was tested. A distance between such a line and another element's has that error too, and shifts between like compounds should be surer. On the molecules by which we chose the PAW files, r²SCAN's shifts differed on average from those of all-electron PySCF, whose whole core relaxes, by 0.04 eV for Ga (2%; 4 molecules; 0.29 eV in the final-state part alone), 0.05 eV for C (1%; 10 molecules; 0.03 eV in the final-state part alone), 0.04 eV for Hf (2%; 3 molecules; 0.25 eV in the final-state part alone) and 0.03 eV for O (2%; 8 molecules; 0.05 eV in the final-state part alone). In tests on a few insulators and semiconductors, a line moved by 0.03 eV on average and 0.16 at most with the holes twice as far apart, at the same coverage (21 holes, in PBEsol); by 0.03 eV on average and 0.10 at most with a thicker slab (9 holes, in PBEsol); by 0.01 eV on average and 0.08 at most with a finer k-mesh (15 holes, in PBEsol); by 0.03 eV on average and 0.13 at most with a cutoff of 600 eV and exact projectors (9 holes, in r²SCAN). Between our thin slabs of one compound, the distance of the substrate's own lines from each other varies by up to about 0.4 eV (0.7 in SrTiO₃). No shift of a surface species from a free molecule was checked against measurements, and such a one also has the error of the face's vacuum level. The lines are for this coverage, and include the field of the species in the other cells. In three PBEsol tests outside metals, a quarter of the coverage moved a line by 0.14 to 0.37 eV, or 14 to 27% of the species' change to the vacuum level. A line also depends on its structure: bonds 0.02 Å shorter moved one molecule's Hf 4f by 0.22 eV.", "substrate": {"about": "Its own lines are of a hole on one atom near the clean slab's middle, which is only 4 Å under its outermost atoms, moved by their initial-state shifts to the mean of that element's atoms there.", "binding_energy_eV": {"Hf 4f7/2": {"r²SCAN": 21.57, "HSE06": 21.54, "PBEsol": 21.24}, "O 1s": {"r²SCAN": 535.48, "HSE06": 535.48, "PBEsol": 535.65}}, "standard_deviation_of_those_atoms'_levels_in_r²SCAN_eV": {"Hf": 0.1, "O": 0.33}, "electronic_permittivity_in_the_slab's_middle_in_r²SCAN": 4.5, "change_of_the_vacuum_level_from_the_clean_face's_in_r²SCAN_eV": 0.09}, "lines": [{"line": "Ga 2p3/2", "atom": "Ga1", "which_is": "Ga in GaMe3, bonded to 3 C, and to O of the surface", "atoms_like_it_with_itself": 1, "bond_lengths_ang": {"C": [1.96, 1.99, 2.08], "surface O": [1.94]}, "height_over_the_clean_face's_outermost_heavy_atom_ang": 1.8, "binding_energy_eV": {"r²SCAN": 1121.35, "HSE06": 1121.35, "PBEsol": 1121.25}, "shifts": [{"from": "free GaMe3's Ga bonded to 3 C", "eV": {"r²SCAN": -1.81, "HSE06": -1.81, "PBEsol": -1.82}, "initial-state_part_in_r²SCAN_eV": -0.56, "final-state_part_in_r²SCAN_eV": -1.25}], "in_r²SCAN": {"bader_charge_without_and_with_the_hole_e": [1.4, 1.69], "species'_gain_of_bader_electrons_with_the_hole": 0.19, "correction_for_the_hole's_images_already_included_eV": 2.67}}, {"line": "C 1s", "atom": "C2", "which_is": "C in GaMe3, bonded to 3 H and Ga, and to Hf of the surface", "atoms_like_it_with_itself": 1, "bond_lengths_ang": {"H": [1.09, 1.1, 1.1], "Ga": [2.08], "surface Hf": [2.63]}, "height_over_the_clean_face's_outermost_heavy_atom_ang": 1.7, "binding_energy_eV": {"r²SCAN": 288.63, "HSE06": 288.67, "PBEsol": 288.72}, "shifts": [{"from": "free GaMe3's C bonded to 3 H and Ga", "eV": {"r²SCAN": -0.94, "HSE06": -0.93, "PBEsol": -0.95}, "initial-state_part_in_r²SCAN_eV": 0.43, "final-state_part_in_r²SCAN_eV": -1.37}], "in_r²SCAN": {"bader_charge_without_and_with_the_hole_e": [-0.52, -1.26], "species'_gain_of_bader_electrons_with_the_hole": 0.17, "correction_for_the_hole's_images_already_included_eV": 2.63}}, {"line": "C 1s", "atom": "C3", "which_is": "C in GaMe3, bonded to 3 H and Ga", "atoms_like_it_with_itself": 1, "bond_lengths_ang": {"H": [1.09, 1.09, 1.09], "Ga": [1.96]}, "height_over_the_clean_face's_outermost_heavy_atom_ang": 3.0, "binding_energy_eV": {"r²SCAN": 288.36, "HSE06": 288.37, "PBEsol": 288.46}, "shifts": [{"from": "free GaMe3's C bonded to 3 H and Ga", "eV": {"r²SCAN": -1.22, "HSE06": -1.23, "PBEsol": -1.22}, "initial-state_part_in_r²SCAN_eV": -0.25, "final-state_part_in_r²SCAN_eV": -0.97}], "in_r²SCAN": {"bader_charge_without_and_with_the_hole_e": [-0.42, -1.2], "species'_gain_of_bader_electrons_with_the_hole": 0.12, "correction_for_the_hole's_images_already_included_eV": 2.87}}, {"line": "C 1s", "atom": "C4", "which_is": "C in GaMe3, bonded to 3 H and Ga", "atoms_like_it_with_itself": 1, "bond_lengths_ang": {"H": [1.09, 1.1, 1.1], "Ga": [1.99]}, "height_over_the_clean_face's_outermost_heavy_atom_ang": 1.8, "binding_energy_eV": {"r²SCAN": 288.57, "HSE06": 288.58, "PBEsol": 288.63}, "shifts": [{"from": "free GaMe3's C bonded to 3 H and Ga", "eV": {"r²SCAN": -1.01, "HSE06": -1.01, "PBEsol": -1.04}, "initial-state_part_in_r²SCAN_eV": 0.26, "final-state_part_in_r²SCAN_eV": -1.27}], "in_r²SCAN": {"bader_charge_without_and_with_the_hole_e": [-0.37, -1.2], "species'_gain_of_bader_electrons_with_the_hole": 0.13, "correction_for_the_hole's_images_already_included_eV": 2.67}}, {"line": "Hf 4f7/2", "atom": "Hf5", "which_is": "surface Hf bonded to 6 O, and to C of the species", "atoms_like_it_with_itself": 1, "bond_lengths_ang": {"O": [2.05, 2.07, 2.11, 2.22, 2.23, 2.25], "species C": [2.63]}, "height_over_the_clean_face's_outermost_heavy_atom_ang": -0.8, "binding_energy_eV": {"r²SCAN": 21.64, "HSE06": 21.63, "PBEsol": 21.29}, "shifts": [{"from": "the substrate's own line", "eV": {"r²SCAN": 0.07, "HSE06": 0.1, "PBEsol": 0.05}, "initial-state_part_in_r²SCAN_eV": 0.06, "final-state_part_in_r²SCAN_eV": 0.01}], "in_r²SCAN": {"bader_charge_without_and_with_the_hole_e": [2.64, 2.74], "correction_for_the_hole's_images_already_included_eV": 2.33}}, {"line": "O 1s", "atom": "O6", "which_is": "surface O bonded to 2 Hf, and to Ga of the species", "atoms_like_it_with_itself": 1, "bond_lengths_ang": {"Hf": [2.01, 2.07], "species Ga": [1.94]}, "height_over_the_clean_face's_outermost_heavy_atom_ang": 0.0, "binding_energy_eV": {"r²SCAN": 534.9, "HSE06": 534.86, "PBEsol": 535.08}, "shifts": [{"from": "the substrate's own line", "eV": {"r²SCAN": -0.59, "HSE06": -0.62, "PBEsol": -0.57}, "initial-state_part_in_r²SCAN_eV": -0.77, "final-state_part_in_r²SCAN_eV": 0.18}], "in_r²SCAN": {"bader_charge_without_and_with_the_hole_e": [-1.28, -0.78], "correction_for_the_hole's_images_already_included_eV": 2.41}}], "agreement_of_the_functionals": {"shifts_whose_sign_they_agree_on": 5, "shifts_whose_sign_they_disagree_on": 0, "other_shifts_within_0.1_eV_of_zero_in_one_or_more": 1, "their_mean_span": "0.03 eV, or 3% of the shifts' mean size"}, "clean_face's_top_atoms'_binding_energies_in_r²SCAN_eV": ["O bonded to 2 Hf, 0.0 Å deep: 534.35", "Hf bonded to 6 O, 1.4 Å deep: 21.67", "O bonded to 3 Hf, 0.5 Å deep: 535.17", "Hf bonded to 7 O, 1.4 Å deep: 21.33", "O bonded to 4 Hf, 2.2 Å deep: 535.37", "O bonded to 3 Hf, 1.0 Å deep: 535.04", "O bonded to 3 Hf, 2.5 Å deep: 535.28"], "structure": {"about": "In Å, with z along the outward normal. The atoms with lines are numbered, and the rest of the species and the slab's nearest atoms follow.", "cell_ang": [[11.87, 0.0, 0.0], [-4.945, 11.033, 0.0], [0.0, 0.0, 23.0]], "atoms": ["Ga1 0.00 0.00 0.00", "C2 -1.58 1.36 -0.05", "C3 1.36 0.64 1.26", "C4 -0.68 -1.87 0.04", "Hf5 -0.92 1.35 -2.60", "O6 0.71 0.38 -1.77", "H 1.02 0.58 2.30", "H 1.62 1.68 1.05", "H 2.27 0.04 1.17", "H -0.08 -2.53 -0.61", "H -1.74 -1.91 -0.26", "H -0.63 -2.32 1.03", "H -1.92 0.99 0.92", "H -1.33 2.41 0.11", "H -2.51 1.34 -0.63", "Hf 1.77 -0.41 -3.29", "O 0.06 0.57 -4.23", "O 0.41 2.98 -2.66", "O -2.71 1.43 -3.91", "O -2.02 3.26 -2.28", "O -2.06 -0.58 -2.42", "O 0.55 -2.04 -3.00", "Hf -1.48 -2.61 -2.90", "O -0.23 -4.36 -2.70", "O 3.59 -0.48 -2.24", "O 2.75 1.52 -3.72", "O -2.68 -4.17 -2.23", "Hf -3.94 -0.16 -3.23", "Hf 1.66 -3.83 -3.24", "Hf -0.82 4.76 -2.95", "O -5.07 1.63 -2.94", "Hf -3.88 3.32 -3.22"]}, "run_times": ["the ground state of a slab in VASP, in PBEsol and then r²SCAN and then HSE06, with its answer to a field (121 atoms): 3,399 s on 16 vCPUs (AMD EPYC).", "a core hole of a slab in VASP, in PBEsol and then r²SCAN and then HSE06, 6 runs (121 atoms): 1,755 to 2,492 s each on 16 vCPUs (AMD EPYC, Intel Xeon)."]}